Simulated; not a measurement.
{"formula": "Ca2ScSbO6", "space_group": "P2_1/c", "property": "Mössbauer parameters", "of": {"nucleus": "121Sb"}, "method": {"name": "r²SCAN", "program": "dft", "known_error": "In our tests its isomer shifts missed 16 measured ones by 0.5 mm/s on average, and its quadrupole couplings missed 83 measured ones of various elements, three of them Sb's, by 10% in the median."}, "notes": ["The parameters are for atoms at rest. The coupling is eQVzz, for a tabulated quadrupole moment Q of −543 mb (Stone, IAEA, INDC(NDS)-0833, 2021).", "The isomer shift is against InSb, from the density at the nucleus by a straight line that is fitted to measured shifts. In our tests that line put InSb itself at +0.47 mm/s, and not at zero. How well it ranks similar crystals hasn't been tested.", "Spin–orbit coupling is left out, which can move the gradients at and beside Sb. In our tests it moved some heavy elements' by next to nothing, and Bi's in Bi₂Se₃ by over half.", "The remaining notes are on the crystal's structure and ground state.", "The gap in r²SCAN is typically 20 to 30% too narrow, by our tests."], "structure": {"cell": {"a": 5.49, "b": 5.643, "c": 9.582, "beta": 124.95}, "sites": [["Ca", "4e", 0.2624, 0.05, 0.7497], ["Sc", "2a", 0, 0, 0], ["Sb", "2d", 0.5, 0, 0.5], ["O", "4e", 0.1616, 0.0329, 0.2574], ["O", "4e", 0.2581, 0.6972, 0.049], ["O", "4e", 0.3583, 0.2109, 0.0518]], "relaxed_in": "r²SCAN", "starting_structure": "a calculated one from the Materials Project"}, "values": {"sites": {"Sb": {"isomer_shift_mm_per_s": 8.49, "quadrupole_coupling_mm_per_s": 0.61, "Vzz_1e21_V_per_m2": -1.39, "asymmetry": 0.79, "Vzz_axis": "at 46° to its shortest bond (to O)"}}}, "ground_state": {"method": "r²SCAN", "program": "dft", "energy_above_hull_meV_per_atom": 0, "magnetic_order": "none"}, "notes_on_the_results": {"notes": ["By Löwdin's projections, Sb's valence shell holds 0.95 s and 1.81 p electrons, of which the p orbital along the axis of Vzz holds 0.61 electrons, and the two across it 0.60 each on average. These counts move charge from anions to cations, so they compare only between sites with like neighbours, and to about 0.03 electron. So small an imbalance says little about the gradient. In a few test crystals an s electron was worth about −19 mm/s of shift, and a p electron +1."]}, "run_times": {"this_property": ["r²SCAN single point with electric field gradients (20 atoms, 150 k-points): 5 s on 16 vCPUs (AMD EPYC).", "r²SCAN single point (20 atoms, 150 k-points): 13 s on 16 vCPUs (AMD EPYC).", "Together these used 4.8 vCPU-minutes."]}}